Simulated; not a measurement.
{"formula": "Lu6Ni2Ga", "space_group": "Immm", "property": "plasma frequency and Fermi velocity", "method": {"name": "r²SCAN", "program": "The DFT code and BoltzTraP2 26.3.1", "known_error": "In our tests on 28 metals, its plasma frequencies missed the measured ones by 13% in the median and were mostly too high, most of all in the magnets Fe and FeSn, at 1.7 and 2.6 times the measured."}, "notes": ["BoltzTraP2 interpolated the bands from 4331 irreducible k-points. The sums over the Fermi surface are at 300 K, without spin–orbit coupling. The plasma frequency is Drude's, unscreened. All electrons are taken to have one mean free path λ, which isn't calculated. Correlations that make electrons heavier are left out."], "structure": {"cell": {"a": 9.072, "b": 9.244, "c": 9.605}, "sites": [["Lu", "8l", 0, 0.3018, 0.2372], ["Lu", "8m", 0.1966, 0, 0.1735], ["Lu", "8n", 0.2815, 0.3191, 0], ["Ni", "4g", 0, 0.1497, 0], ["Ni", "4i", 0, 0, 0.3787], ["Ga", "2b", 0, 0.5, 0.5], ["Ga", "2d", 0.5, 0, 0.5]], "relaxed_in": "r²SCAN", "starting_structure": "a calculated one from the Materials Project"}, "values": {"plasma_frequency_eV": 1.83, "rms_fermi_velocity_1e5_m_per_s": 2.02, "resistivity_times_mean_free_path_1e-16_ohm_m2": 33.1, "lowest_plasma_frequency_eV": 1.46, "highest_plasma_frequency_eV": 2.19, "resistivity_times_mean_free_path_along_best_axis_1e-16_ohm_m2": 24.7, "resistivity_times_mean_free_path_along_worst_axis_1e-16_ohm_m2": 44.6}, "ground_state": {"method": "r²SCAN", "program": "dft", "energy_above_hull_meV_per_atom": 0, "magnetic_order": "none"}, "notes_on_the_results": {"notes": ["The plasma frequency is 2.19 eV along a, 1.77 along b and 1.46 along c, with a root mean square of 1.83. On their own k-mesh, these sums have 0.70 states per eV and atom at the Fermi level.", "The resistivity times λ is 24.7 × 10⁻¹⁶ Ω m² along a, 36.0 along b and 44.6 along c, with a harmonic mean of 33.1."]}, "run_times": {"this_property": ["r²SCAN single point with band energies, 20 runs (18 atoms, 108 k-points): from 13 s (bands at 38 k-points) to 2.8 min (bands at 542 k-points) on 16 vCPUs (AMD EPYC), summing to 33 min.", "BoltzTraP2, band interpolation and Boltzmann transport, 5 runs (18 atoms, 9 bands): from 2 s (38 irreducible k-points) to 19 s (1,541 irreducible k-points) on 4 vCPUs (AMD EPYC), summing to 30 s.", "BoltzTraP2, band interpolation and Boltzmann transport (18 atoms, 9 bands, 4,331 irreducible k-points): 85 s on 32 vCPUs (AMD EPYC).", "Together these used 9.7 vCPU-hours."]}}